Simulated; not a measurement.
{"formula": "ScRu2", "space_group": "P6_3/mmc", "property": "plasma frequency and Fermi velocity", "method": {"name": "r²SCAN", "program": "The DFT code and BoltzTraP2 26.3.1", "known_error": "In our tests on 28 metals, its plasma frequencies missed the measured ones by 13% in the median and were mostly too high, most of all in the magnets Fe and FeSn, at 1.7 and 2.6 times the measured."}, "notes": ["BoltzTraP2 interpolated the bands from 105 irreducible k-points. The sums over the Fermi surface are at 300 K, without spin–orbit coupling. The plasma frequency is Drude's, unscreened. All electrons are taken to have one mean free path λ, which isn't calculated. Correlations that make electrons heavier are left out."], "values": {"plasma_frequency_eV": 4.01, "rms_fermi_velocity_1e5_m_per_s": 3.15, "resistivity_times_mean_free_path_1e-16_ohm_m2": 10.3, "lowest_plasma_frequency_eV": 3.51, "highest_plasma_frequency_eV": 4.85, "resistivity_times_mean_free_path_along_best_axis_1e-16_ohm_m2": 6.59, "resistivity_times_mean_free_path_along_worst_axis_1e-16_ohm_m2": 14.5}, "structure": {"cell": {"a": 5.096, "c": 8.607}, "sites": [["Sc", "4f", "1/3", "2/3", 0.0682], ["Ru", "2a", 0, 0, 0], ["Ru", "6h", 0.828, 0.656, 0.25]], "relaxed_in": "r²SCAN", "starting_structure": "a calculated one from the Materials Project"}, "ground_state": {"method": "r²SCAN", "program": "dft", "energy_above_hull_meV_per_atom": 0, "magnetic_order": "none"}, "notes_on_the_results": {"notes": ["The plasma frequency is 3.51 eV in the ab plane and 4.85 along c, with a root mean square of 4.01.", "The resistivity times λ is 14.5 × 10⁻¹⁶ Ω m² in the ab plane and 6.59 along c, with a harmonic mean of 10.3."]}, "run_times": {"this_property": ["r²SCAN single point with band energies (12 atoms, 320 k-points, bands at 48 k-points): 13 s on 4 vCPUs (AMD EPYC).", "r²SCAN single point with band energies, 2 runs (12 atoms, 320 k-points): 6 s (bands at 105 k-points) and 13 s (bands at 320 k-points) on 16 vCPUs (AMD EPYC).", "BoltzTraP2, band interpolation and Boltzmann transport, 2 runs (12 atoms, 16 bands): 6 s (48 irreducible k-points) and 6 s (105 irreducible k-points) on 4 vCPUs (AMD EPYC).", "Together these used 6.7 vCPU-minutes."]}}